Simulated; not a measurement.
{"formula": "Sb2SiTe4", "space_group": "R-3m", "property": "band gap", "method": {"name": "HSE06, without phonons or spin–orbit coupling, but for the values that name the coupling", "program": "dft"}, "notes": ["HSE06's band edges were sought on its k-mesh, at points where the ground state's bands lie at or near their edges, and where its own levels pointed to a narrower gap. So a place that symmetry doesn't fix is usually taken from those bands, and is only rough.", "The change that spin–orbit coupling makes to the gap is from HSE06 made self-consistent with it.", "The gap with the coupling is the one to compare with measurement.", "In our tests on 16 gaps under 4 eV, HSE06 with the coupling was 0.2 eV narrower than measured on average, and it can be 1 eV narrower in an ionic crystal.", "Coordinates of k are in the reciprocal axes of the conventional cell."], "caution": "Some of these results are doubtful; see the notes after them.", "structure": {"cell": {"a": 4.22, "c": 41.272}, "sites": [["Sb", "6c", 0, 0, 0.4215], ["Si", "3a", 0, 0, 0], ["Te", "6c", 0, 0, 0.13], ["Te", "6c", 0, 0, 0.2947]], "relaxed_in": "r²SCAN+rVV10", "starting_structure": "a calculated one from the Alexandria database"}, "values": {"band_gap_eV": 0.39, "gap_type": "indirect", "valence_top_at": "zone-boundary point k = (0, 0, 1.5)", "conduction_bottom_at": "near k = (0, 0.06, 0.36)", "least_direct_gap_eV": 0.44, "least_direct_gap_at": "zone-boundary point k = (0, 0, 1.5)", "band_gap_with_spin_orbit_eV": 0.09, "gap_type_with_spin_orbit": "direct, or nearly so", "least_direct_gap_with_spin_orbit_eV": 0.09}, "ground_state": {"method": "r²SCAN+rVV10", "program": "dft", "energy_above_hull_meV_per_atom": 110, "band_gap_eV": 0.2, "band_gap_with_spin_orbit_eV": 0.0, "magnetic_order": "none"}, "notes_on_the_results": {"notes": ["At their nearest, the two edges' k-points lie 0.20 Å⁻¹ apart.", "In so narrow a gap the coupling may have inverted the bands, which this calculation doesn't check."], "on_the_method": {"known_error": "In our tests on 27 semiconductors to which it gave under 1 eV, HSE06 missed the measured gap by 0.2 eV on average."}}, "run_times": {"this_property": ["HSE06 single point with band energies, 2 runs (7 atoms, 100 k-points): 32 s (bands at 7 k-points) and 32 s (bands at 3 k-points) on 16 vCPUs (AMD EPYC).", "HSE06+SOC single point with band energies, 4 runs (7 atoms, 100 k-points, bands at 3 k-points): 1.9 to 2.5 min each on 32 vCPUs (AMD EPYC), summing to 8.9 min.", "Together these used 5.0 vCPU-hours."]}}